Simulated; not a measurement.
{"formula": "SrCu2O3", "space_group": "Cmmm", "property": "core-level binding energy in X-ray photoemission", "of": {"line": "Sr 3d5/2"}, "method": {"name": "HSE06 without the valence electrons' spin–orbit coupling, with a core electron taken out of one atom in a supercell of 96 atoms, and the valence electrons relaxed (ΔSCF)", "program": "dft", "known_error": "In our tests without moments, this calculation in HSE06 put 15 measured lines of elements past Ti too low by 0.4 to 2.8 eV, so only differences between one element's crystals should be set against measurements."}, "notes": ["The spins were started in the crystal's antiferromagnetic order.", "Counted from the valence band's top, an energy tells as much of that top as of the atom's charge, and a spectrum that is counted from the Fermi level would lie higher.", "The energies are the calculation's own, with no measured line to set their scale. In the supercell, the DFT code's search for a lower state of the electrons was off. Satellites, vibrations and surfaces are left out.", "The remaining notes are on the crystal's structure and ground state.", "The measured crystal that matches it was made under high pressure, and may be only metastable at normal pressure.", "r²SCAN can choose the wrong magnetic order, or give one to a crystal that really has none."], "caution": "The crystal's structure or ground state is in some doubt; see the notes after the results.", "values": {"binding_energy_from_the_valence_band_top_eV": 129.95, "counted_from": "the valence band's top"}, "structure": {"cell": {"a": 3.92, "b": 11.526, "c": 3.504}, "sites": [["Sr", "2a", 0, 0, 0], ["Cu", "4j", 0, 0.3347, 0.5], ["O", "2c", 0.5, 0, 0.5], ["O", "4j", 0, 0.1703, 0.5]], "relaxed_in": "r²SCAN", "starting_structure": "a calculated one from the Materials Project"}, "ground_state": {"method": "r²SCAN", "program": "dft", "energy_above_hull_meV_per_atom": 8, "magnetic_order": "antiferromagnetic"}, "notes_on_the_results": {"notes": ["The same calculation in plain r²SCAN gives 132.26 eV. Part of that difference is the core's own, and alike in all of the element's crystals.", "The hole leaves the supercell charged. The DFT code adds 0.28 eV for its periodic images, with the electrons' permittivity of 3.6 to 11.8 that it gives in PBEsol+U.", "The remaining notes are on the crystal's structure and ground state.", "The crystal's relaxation began in space group Pmmn with 12 atoms in the primitive cell, and ended within 0.03 Å of the higher symmetry of space group Cmmm.", "Without a U, the gap in r²SCAN of a compound with moments on an open d shell can be several times too narrow."]}, "run_times": {"this_property": ["HSE06 single point (24 atoms, 32 k-points, spin-polarised): 1.8 min on 16 vCPUs (Intel Xeon).", "PBEsol+U DFPT permittivity and Born charges with their ground state (24 atoms, 100 k-points, 400-point k-mesh for the field's response in a reduced basis, spin-polarised): 12 min on 32 vCPUs (AMD EPYC).", "pydefect, image-charge correction: 3 s on 4 vCPUs (AMD EPYC).", "HSE06 ΔSCF core-level binding energy from a ground state and a core-hole run (96 atoms, 8 k-points, spin-polarised): 2.7 h on 32 vCPUs (Intel Xeon).", "r²SCAN single point (24 atoms, 32 k-points, spin-polarised): 23 s on 4 vCPUs (AMD EPYC).", "r²SCAN ΔSCF core-level binding energy from a ground state and a core-hole run (96 atoms, 8 k-points, spin-polarised): 9.9 min on 16 vCPUs (AMD EPYC).", "Together these used 94 vCPU-hours."]}}